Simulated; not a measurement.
{"formula": "Cd3ZnSe4", "space_group": "P-43m", "property": "band gap's change with temperature", "method": {"name": "the non-adiabatic theory of Allen, Heine and Cardona, with r²SCAN's electrons and harmonic phonons from displaced atoms in a supercell, and a learned potential's thermal expansion", "program": "VASP 6.6.1, with our DFT code for the Born charges, the electronic permittivity and the expansion's effect on the gap; UPET 0.3.1 for the learned potentials; phonopy 4.13.0 to test the phonons; and our own scripts for the force constants, the longest polar waves, Fröhlich's estimate and the expansion", "known_error": "In our tests on tetrahedral group IV, III–V and II–VI semiconductors, 12 slopes near 300 K were typically 12% off measurement, mostly too gentle, and 15 zero-point shifts 40% off (most against the values in Miglio et al., arXiv:2011.12765), mostly too large in size, but other crystals may err far more: in LiH the method missed nearly all of the gap's measured fall from 0 to 300 K."}, "notes": ["Each shift, and each change of the cell, is from the static crystal, whose atoms are at rest. A band edge's shift is positive upward in energy. The edges' wave vectors are the ground state's, and a real or warm crystal may order its valleys otherwise. Excitons, spin–orbit coupling and the phonons' anharmonicity are left out.", "The thermal expansion is by the quasi-harmonic approximation to first order, in the learned potential PET-OMAD, on a structure that the potential relaxed and DFT didn't. Its strains are put on the cell that is given, and DFT gives their effect on the gap.", "Such potentials' expansions are typically 10 to 20% off measurement, and sometimes far more.", "The phonons were calculated in one supercell, of 64 atoms and with one wave vector for its electrons, and interpolated to a mesh of 14×14×14, with a correction for longer polar waves.", "A broadening of the levels by 20 meV leaves the polar phonons' part of the slope unsure by about 20%, and usually too steep.", "The interpolation has the atoms' dipoles but not their quadrupoles, which overstates the piezoelectric coupling to sound, and can steepen the gap's fall by a few hundredths of a meV/K.", "The vibrations are calculated without rVV10, in the cell that was relaxed with it.", "Fröhlich's binding, αħω, is what the field of the polar phonons alone would give a carrier at its band edge, and is only for comparison. Its mass is the square of the mean of √m over directions and over the edge's bands, a polar phonon's energy from the edge.", "The gap at 300 K is the ground state's gap plus the shift, so it has that gap's error.", "The remaining notes are on the crystal's structure and ground state.", "The gap in r²SCAN+rVV10 is typically 20 to 30% too narrow, by our tests."], "values": {"slope_at_300_K_meV_per_K": -0.33, "zero_point_shift_meV": -62, "shift_at_300_K_meV": -134, "change_from_0_to_300_K_meV": -72, "band_gap_at_300_K_in_r²SCAN+rVV10_eV": 1.04, "by_vibrations_at_a_fixed_lattice": {"slope_at_300_K_meV_per_K": -0.29, "zero_point_shift_meV": -53, "shift_at_300_K_meV": -119}, "by_thermal_expansion": {"slope_at_300_K_meV_per_K": -0.04, "zero_point_shift_meV": -9, "shift_at_300_K_meV": -15}, "valence_edge_at_a_fixed_lattice": {"at": "Γ", "slope_at_300_K_meV_per_K": 0.17, "zero_point_shift_meV": 33, "shift_at_300_K_meV": 70}, "conduction_edge_at_a_fixed_lattice": {"at": "Γ", "slope_at_300_K_meV_per_K": -0.12, "zero_point_shift_meV": -20, "shift_at_300_K_meV": -49}, "frohlich_coupling": {"hole": 1.0, "electron": 0.38}, "frohlich_binding_meV": {"hole": 27, "electron": 10}, "frohlich_mass_m_e": {"hole": 0.73, "electron": 0.1}, "mean_electronic_permittivity": 6.5, "mean_static_permittivity": 9.8, "mean_polar_phonon_meV": 26, "mean_phonon_meV": 16, "rms_displacement_along_one_axis_pm": {"Zn": {"0 K": 5.1, "300 K": 12.8}, "Se": {"0 K": 4.5, "300 K": 11.7}, "Cd": {"0 K": 4.7, "300 K": 13.8}}, "volume_change_in_a_learned_potential_percent": {"0 K": 0.35, "300 K": 0.59}}, "structure": {"cell": {"a": 5.984}, "sites": [["Cd", "3c", 0, 0.5, 0.5], ["Zn", "1a", 0, 0, 0], ["Se", "4e", 0.2376, 0.2376, 0.2376]], "relaxed_in": "r²SCAN+rVV10", "starting_structure": "a calculated one from the Materials Project"}, "ground_state": {"method": "r²SCAN+rVV10", "program": "our DFT code", "energy_above_hull_meV_per_atom": 9, "band_gap_eV": 1.17, "magnetic_order": "none"}, "notes_on_the_results": {"notes": ["A second learned potential, PET-MAD, gives its own expansion, likewise of a structure that it relaxed, which moves the gap by −9 meV at 0 K and −18 meV at 300 K, with a slope of −0.051 meV/K.", "Halving that mesh moves the shifts at 0 and 300 K by 15 and 6 meV, and the slope by 0.04 meV/K.", "In VASP's runs for the vibrations, the gap between the wave vectors of the ground state's edges is 1.21 eV before any shift."]}, "run_times": {"this_property": ["Our DFT code, r²SCAN single point (8 atoms, 108 k-points): 8 s on 4 vCPUs (AMD EPYC).", "Our DFT code, r²SCAN DFPT permittivity and Born charges with their ground state (8 atoms, 108 k-points, 500-point k-mesh for the density and further k-points of its own for the field's response): 2.0 min on 4 vCPUs (Intel Xeon Platinum 8488C).", "The learned potential PET-OMAD, relaxation, and quasi-harmonic phonons in supercells (8-atom unit cell): 72 s on 4 vCPUs (AMD EPYC).", "Our DFT code, r²SCAN+rVV10 single point with band energies, 7 runs (8 atoms, 54 k-points, bands at 26 k-points): 11 to 13 s each on 4 vCPUs (AMD EPYC), summing to 87 s.", "Our DFT code, r²SCAN+rVV10 single point, 6 runs (8 atoms, 256 k-points): 12 to 13 s each on 4 vCPUs (AMD EPYC), summing to 74 s.", "The learned potential PET-MAD, relaxation, and quasi-harmonic phonons in supercells (8-atom unit cell): 1.7 min on 4 vCPUs (AMD EPYC)."]}}